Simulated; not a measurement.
{"formula": "Na2CaMnBr6", "space_group": "R3", "property": "refractive index and optical absorption", "method": {"name": "r²SCAN+U+rVV10 by independent particles, moved to HSE06's gap, without excitons, local fields, phonons or spin–orbit coupling", "program": "dft", "known_error": "We have no test on magnets, and in our tests on 54 other crystals with direct gaps over 1.2 eV, it missed the refractive index measured below the gap by 3% on average."}, "notes": ["In a magnet one shift for all transitions is crude, and those within an ion's own shell, which colour many such crystals, are missing.", "The onsets share the error of HSE06's gap. We have no test on such salts of divalent manganese, and in our tests on ten ionic halides without moments, to which it gave 4 to 6 eV, HSE06 was 1.1 to 2.6 eV narrower than the measured band gap.", "The remaining notes are on the crystal's structure and ground state.", "In our tests on five chlorides and bromides, the gap in r²SCAN with a U was up to 1.5 eV too narrow.", "r²SCAN+U+rVV10 can choose the wrong magnetic order, or give one to a crystal that really has none."], "caution": "The crystal's structure or ground state is in some doubt; see the notes after the results.", "values": {"refractive_index_at_long_wavelengths": 1.79, "electronic_permittivity": 3.19, "refractive_index_at_589_nm": 1.82, "birefringence_at_long_wavelengths": 0.001, "birefringence_at_589_nm": 0.0, "abbe_number": 32, "onset_of_direct_absorption_at_1_per_μm_eV": 5.27, "onset_above_band_gap_eV": 0.04, "onset_of_direct_absorption_at_10_per_μm_eV": 5.67, "direct_absorption_at_589_nm_per_μm": 0, "efficiency_of_an_ideal_solar_cell_0.5_μm_thick_by_direct_absorption_percent": 0.0}, "structure": {"cell": {"a": 7.166, "c": 19.231}, "sites": [["Na", "3a", 0, 0, 0], ["Na", "3a", 0, 0, 0.4977], ["Ca", "3a", 0, 0, 0.1956], ["Mn", "3a", 0, 0, 0.694], ["Br", "9b", 0.0013, 0.3668, 0.4346], ["Br", "9b", 0.0421, 0.6836, 0.2727]], "relaxed_in": "r²SCAN+U+rVV10 (U = 1.7 eV on Mn)", "starting_structure": "a calculated one from the Alexandria database"}, "ground_state": {"method": "r²SCAN+U+rVV10", "program": "dft", "energy_above_hull_meV_per_atom": 29, "magnetic_order": "antiferromagnetic", "kind_of_order_is_decided_in_this_method": false}, "notes_on_the_results": {"notes": ["Every transition is moved up by 0.65 eV, which makes the least direct gap 5.25 eV, as in HSE06. That is also its band gap, to within 0.02 eV.", "The transition across r²SCAN+U+rVV10's least direct gap is forbidden or nearly so: its Kane energy 2|p|²/m is under 0.01 eV. The first transition at that point whose mean Kane energy is 1 eV or more lies 1.09 eV higher.", "The polarisations' onsets lie close together: their spread, from where one reaches 1 per μm to where all do, is 0.02 eV.", "Up to 12 eV, the mean ε₂, smoothed by 0.1 eV, has peaks of 4.7 at 8.1 eV and 3.9 at 11.3 eV.", "The remaining notes are on the crystal's structure and ground state.", "The magnetic order is undecided, since the lowest states are too close to rank with confidence. The spins lie 7.2 Å or more apart and hardly couple, so they would be paramagnetic at all but the lowest temperatures.", "The gap depends on the order: in r²SCAN+U+rVV10 and on the same k-points, another state, with a net moment of 5.0 μB per formula unit, has a gap that is 0.20 eV narrower."]}, "run_times": {"this_property": ["HSE06 single point with band energies (20 atoms, 16 k-points, bands at 3 k-points, spin-polarised): 2.6 min on 16 vCPUs (Intel Xeon).", "r²SCAN+U+rVV10 single point with independent-particle optics (20 atoms, 81 k-points, 206 bands, k·p interpolation between the k-points, spin-polarised): 3.5 min on 16 vCPUs (Intel Xeon).", "r²SCAN+U+rVV10 single point with independent-particle optics (20 atoms, 81 k-points, 1 k-point for the optics, 76 empty bands, spin-polarised): 1.8 min on 16 vCPUs (Intel Xeon).", "Together these used 2.1 vCPU-hours."]}}